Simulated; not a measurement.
{"formula": "La2RuGa2", "space_group": "C2/m", "property": "relaxed structure and formation energy", "method": {"name": "r²SCAN", "program": "dft", "known_error": "On alloys and other crystals with few anions or none in our tests, it missed measured formation enthalpies by 0.05 eV per atom and volumes by 1.5% on average. Its competing phases and elements may have used any of our builds. Put on one zero, their energies agreed within 0.13 meV per atom in nine of ten, but about one magnetic run in fifty ended in another state."}, "notes": ["A learned potential took the relaxation's first steps, and DFT finished it. No distortion of lower symmetry was looked for, except any that an order of spins or orbitals brings, so the crystal may be unstable against one.", "The hull is built from a list of measured and predicted phases of these elements, in the same method. Most of those were relaxed by a learned potential and then loosely by DFT, which in a few left the potential's cell as it was.", "In our tests the cohesive energies of 22 transition metals missed by 0.4 eV per atom on average, and a compound carries its elements' errors in proportion.", "The states at the Fermi level are averaged over about 0.1 eV.", "A label such as La1 counts that element's sites, in the structure's order.", "The formation energy is relative to double hcp La, hcp Ru and α-Ga.", "Our list of phases has no other structure of this formula, so none was compared."], "values": {"formation_energy_eV_per_atom": -0.594, "energy_above_hull_meV_per_atom": 56, "cohesive_energy_eV_per_atom": 4.56, "band_gap_eV": 0.0, "states_at_fermi_level_per_eV_per_atom": 0.45, "unenhanced_sommerfeld_coefficient_mJ_per_K2_per_mol_of_atoms": 1.06, "density_g_per_cm3": 7.4, "volume_Å3_per_atom": 23.28, "magnetic_order": "none", "dimensions_of_bonding": 3, "is_polar": false, "nearest_neighbours_Å": {"Ru–Ga": 2.54, "La–Ru": 2.95, "La–Ga": 3.09}, "neighbours": {"La1": "6 Ga at 3.09 to 3.35 Å, 6 La at 3.57 to 4.03 Å and 2 Ru at 3.73 Å", "La2": "4 Ru (1 at 2.95, 2 at 3.16 and 1 at 3.24 Å), 7 Ga at 3.19 to 3.40 Å and 4 La (2 at 3.57, 1 at 3.85 and 1 at 4.03 Å)", "Ru": "4 Ga (1 at 2.54, 2 at 2.55 and 1 at 2.56 Å) and 4 La (1 at 2.95, 2 at 3.16 and 1 at 3.24 Å)", "Ga1": "3 Ru (1 at 2.54 and 2 at 2.55 Å), 1 Ga at 2.74 Å and 6 La at 3.09 to 3.40 Å", "Ga2": "1 Ru at 2.56 Å, 1 Ga at 2.66 Å (Ru–Ga–Ga 137°) and 7 La at 3.12 to 3.35 Å"}, "shortest_distances_of_other_pairs_Å": {"Ru–Ru": 3.33}, "lowest_mixture_of_other_formulas": [{"formula": "La5Ru3Ga2", "space_group": "I2_13", "share_of_atoms": 0.4, "formation_energy_eV_per_atom": -0.526, "structure_is_by_analogy": true}, {"formula": "LaGa2", "space_group": "P6/mmm", "share_of_atoms": 0.36, "formation_energy_eV_per_atom": -0.819, "structure_is_from": "the Materials Project"}, {"formula": "LaRuGa", "space_group": "P4/nmm", "share_of_atoms": 0.24, "formation_energy_eV_per_atom": -0.601, "structure_is_by_analogy": true}], "energy_above_that_mixture_meV_per_atom": 56}, "structure": {"cell": {"a": 10.57, "b": 4.641, "c": 10.498, "beta": 115.31}, "sites": [["La", "4i", 0.0902, 0, 0.3857], ["La", "4i", 0.3299, 0, 0.8286], ["Ru", "4i", 0.3436, 0, 0.1156], ["Ga", "4i", 0.0893, 0, 0.9361], ["Ga", "4i", 0.3892, 0, 0.3755]], "relaxed_in": "r²SCAN", "before_relaxation": {"source": "a calculated one from the Alexandria database", "space_group": "C2/m", "cell": {"a": 10.628, "b": 4.638, "c": 10.589, "beta": 115.63}, "sites": [["La", "4i", 0.0885, 0, 0.3871], ["La", "4i", 0.329, 0, 0.828], ["Ru", "4i", 0.3441, 0, 0.1171], ["Ga", "4i", 0.0874, 0, 0.9349], ["Ga", "4i", 0.3857, 0, 0.3759]]}}, "notes_on_the_results": {"notes": ["No lower state came from starting with parallel or opposed spins."]}, "run_times": {"relaxation_and_ground_state": ["The learned potential PET-MAD, first guess at the structure, which DFT may not use (10 atoms): 11 s on 4 vCPUs (Intel Xeon).", "r²SCAN single point, 4 runs (10 atoms): from 14 s (128 k-points, light settings) to 26 s (50 k-points, spin-polarised) on 4 vCPUs (AMD EPYC), summing to 74 s.", "r²SCAN single point, 9 runs: from 10 s (10 atoms, 128 k-points, spin-polarised, light settings) to 42 s (20 atoms, 96 k-points, spin-polarised, light settings) on 16 vCPUs (AMD EPYC), summing to 3.2 min.", "r²SCAN relaxation (10 atoms, 192 k-points, 7 steps): 22 s on 16 vCPUs (AMD EPYC).", "r²SCAN single point with band energies (10 atoms, 240 k-points, bands at 278 k-points): 29 s on 16 vCPUs (AMD EPYC).", "Together these used 71 vCPU-minutes."]}}